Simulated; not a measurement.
{"formula": "K4YAc3O8", "space_group": "R-3m", "property": "electric field gradients and quadrupole couplings", "method": {"name": "r²SCAN", "program": "dft", "known_error": "In our tests on 74 crystals, 83 quadrupole couplings of various elements lay typically 10% from the measured ones, and within 25% four times in five, though small ones can be far off."}, "notes": ["The gradients are for atoms at rest. Vzz is the tensor's principal value of largest size. A coupling is the size of eQVzz/h, for the isotope's tabulated quadrupole moment Q (Stone, IAEA, INDC(NDS)-0833, 2021). A site's number counts its element's sites in the structure's order.", "We haven't compared a gradient at Ac with measurement, so the known error doesn't cover it.", "The values leave out spin–orbit coupling.", "The remaining notes are on the crystal's structure and ground state.", "The gap in r²SCAN is typically 20 to 30% too narrow, by our tests.", "With spin–orbit coupling a gap in r²SCAN is usually too narrow, so it needn't be nearer the real one than the gap without."], "values": {"sites": {"K1": {"Vzz_1e21_V_per_m2": -0.64, "asymmetry": 0.0, "Vzz_axis": "along c", "isotope": "39K", "quadrupole_coupling_size_MHz": 0.926, "highest_NQR_line_MHz": 0.463}, "K2": {"Vzz_1e21_V_per_m2": -2.43, "asymmetry": 0.51, "Vzz_axis": "at 40° to its shortest bond (to O)", "isotope": "39K", "quadrupole_coupling_size_MHz": 3.54, "highest_NQR_line_MHz": 1.84}, "Y": {"Vzz_1e21_V_per_m2": 6.13, "asymmetry": 0.0}, "Ac": {"Vzz_1e21_V_per_m2": 48.9, "asymmetry": 0.42}, "O1": {"Vzz_1e21_V_per_m2": 1.74, "asymmetry": 0.0, "isotope": "17O", "quadrupole_coupling_size_MHz": 1.07, "highest_NQR_line_MHz": 0.322}, "O2": {"Vzz_1e21_V_per_m2": 1.92, "asymmetry": 0.63, "isotope": "17O", "quadrupole_coupling_size_MHz": 1.19, "highest_NQR_line_MHz": 0.335}}}, "structure": {"cell": {"a": 7.511, "c": 18.76}, "sites": [["K", "3a", 0, 0, 0], ["K", "9e", 0.5, 0, 0], ["Y", "3b", 0, 0, 0.5], ["Ac", "9d", 0.5, 0, 0.5], ["O", "6c", 0, 0, 0.2335], ["O", "18h", 0.1568, 0.8432, 0.5641]], "relaxed_in": "r²SCAN", "starting_structure": "a calculated one from the Alexandria database"}, "ground_state": {"method": "r²SCAN", "program": "dft", "energy_above_hull_meV_per_atom": 30, "magnetic_order": "none"}, "run_times": {"this_property": ["r²SCAN single point with electric field gradients (16 atoms, 5×5×5 k-mesh): 16 s on 4 vCPUs (Intel Xeon)."]}}